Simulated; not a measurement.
{"formula": "Cs2KMnCl6", "space_group": "I4/mmm", "property": "Bader charges", "method": {"name": "r²SCAN+U+rVV10 (U = 1.7 eV on Mn), with Bader's analysis of the density", "program": "our DFT code", "known_error": "In our tests on over 100 crystals, our DFT code's and VASP's mean charges of an element differed by 0.01 e in the median, and by about 0.3 e at most, in perchlorates, where our DFT code's match a calculation with all the electrons."}, "notes": ["Sites are numbered by element in the order of the structure's list, and are given only where an element's atoms differ by 0.05 e or more.", "A Bader charge is not an oxidation state: in a salt it's usually smaller, and in an alloy it also counts how the atoms share the space.", "Our own script averages the atoms' charges, and gives any maximum of the density on a bond between two like atoms of a non-metal or metalloid to those atoms.", "The remaining notes are on the crystal's structure and ground state.", "In our tests on five chlorides and bromides, the gap in r²SCAN with a U was up to 1.5 eV too narrow.", "r²SCAN+U+rVV10 can choose the wrong magnetic order, or give one to a crystal that really has none."], "caution": "The crystal's structure or ground state is in some doubt; see the notes after the results.", "values": {"mean_charges_e": {"Cs": 0.88, "K": 0.84, "Mn": 1.64, "Cl": -0.71}, "charges_of_unlike_sites_e": {"Cl1": -0.79, "Cl2": -0.66}, "mean_basin_volumes_Å3": {"Cs": 39.2, "K": 18.7, "Mn": 9.3, "Cl": 32.4}}, "structure": {"cell": {"a": 7.406, "c": 10.983}, "sites": [["Cs", "4d", 0, 0.5, 0.25], ["K", "2a", 0, 0, 0], ["Mn", "2b", 0, 0, 0.5], ["Cl", "4e", 0, 0, 0.2661], ["Cl", "8h", 0.2795, 0.2795, 0]], "relaxed_in": "r²SCAN+U+rVV10 (U = 1.7 eV on Mn)", "starting_structure": "a calculated one from the Open Quantum Materials Database"}, "ground_state": {"method": "r²SCAN+U+rVV10", "program": "our DFT code", "energy_above_hull_meV_per_atom": 13, "magnetic_order": "ferromagnetic", "kind_of_order_is_decided_in_this_method": false}, "notes_on_the_results": {"notes": ["The remaining notes are on the crystal's structure and ground state.", "The magnetic order is undecided, since the lowest states are too close to rank with confidence. The spins lie 7.4 Å or more apart and hardly couple, so they would be paramagnetic at all but the lowest temperatures.", "The gap depends on the order: in r²SCAN+U+rVV10 and on the same k-points, another state, with opposed spins and no net moment, has a gap that is 0.11 eV wider."]}, "run_times": {"this_property": ["Our DFT code, r²SCAN+U+rVV10 single point with Bader charges (10 atoms, 128 k-points, spin-polarised): 70 s on 4 vCPUs (Intel Xeon)."]}}